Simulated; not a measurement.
{"step": "Rh(MeCp)(chd)* → Rh(cyclo[C(CH2)CHCHCHCH])(chd)* + H*", "covered_by": "NH*, 14 in the cell, or 7.9 a nm²", "abbreviations": {"MeCp": "methylcyclopentadienyl, C6H7", "chd": "1,3-cyclohexadiene, C6H8"}, "face": "Rh(211)", "about": "Part of a network of reactions for the thermal atomic layer deposition of Rh on itself. The slab was cut from the crystal at rev-vdW-DF2's lattice (a = 3.811 Å), and is 8.4 Å thick, with its lowest 50% of atoms held. It has (111) terraces three atoms wide, between (100) steps. In rev-vdW-DF2's tests of this slab with Cl, CO and an adatom, a finer k-mesh than the energies' moved an energy of adsorption by up to 0.02 eV (1.3%), a wider cell (where the site was the same) by 0.006 eV (0.4%), and more held layers by 0.03 eV (1.7%), where the percentages are of those energies' mean size. The clean slab has no moment in rev-vdW-DF2, but r²SCAN+rVV10 has a magnetic state that is 2 meV an atom lower, which isn't used.", "method": "Plane-wave PAW DFT in our DFT code. rev-vdW-DF2 made the structures and vibrations, from starts that learned potentials proposed, and r²SCAN+rVV10, optB88-vdW and RPBE are single points on those structures. optB88-vdW is close kin to rev-vdW-DF2, so their agreement shows little. RPBE has no dispersion, so it binds large fragments too weakly, to the slab and to each other. A star marks what is adsorbed. Energies are electronic, with no zero-point energy unless they say so. PET-MAD ran with D3 dispersion. The slab is Rh120, with its lowest 60 atoms held, in a cell of 1.78 nm² by 27.5 Å, with a dipole correction. Its k-mesh is 2×2 shifted for structures and 2×2 shifted for energies, which are extrapolated from a Gaussian smearing of 0.2 eV. Each energy had a search for lower electronic states. rev-vdW-DF2's also tested for a magnet, and the other methods have spin only where it found one. In a bond or a structure the slab's atoms are marked (s) and the layer's (l), and z is from the slab's highest atom under the layer alone. Atoms count as bonded within 1.22 times the sum of their covalent radii plus 0.1 Å, and hollows of different stacking aren't told apart. Wavenumbers are with the slab held still, so by the reduced mass the stretch of a bond to one of its atoms is too low, by up to about half where that atom is much the lighter. The layer is held still too, so the stretch of a heavy atom's bond to one of its light atoms can be several times too low. The layer's copies are spectators, and whatever the equation names is added to them. Every structure has that same count, which stay whole on the slab but are arranged anew, and its energy is taken against the layer alone, as its own search arranged it, which needn't be the lowest way. What is added can squeeze the spectators into the rest of a small cell, which can cost more than on a wide face at this coverage. Only a metal atom that is added, bare or in a complex, may bond to spectators, and not if one of its ligands is their like. Any other bond to one counts as another species, and so as another step. Whether such a layer would form, or last at a process's temperature, isn't tested here. Each reactant and product is at its lowest found, in a cell of its own with the whole layer. But Rh(MeCp)(chd)* was sought by landing the free molecule, so a lower form may lie behind a barrier. A path may pass through such a form, and the values still count from the given one.", "the_layer_alone_in_rev-vdW-DF2": {"copies_by_their_bonds": {"N to 3 Rh": 10, "N to 4 Rh": 4}}, "search": "The learned potential PET-MAD began 18 scans and 40 guesses with the bonds half made, tried tops in 64 further arrangements of the spectators, and refined the lowest. DFT tried 3 of its lowest paths, and a lower one may exist. Moves between sites, of the spectators too, are taken to be faster than the step.", "known_errors": ["Against 15 barriers of small molecules on Ru, Rh, Ir and NiAl, derived from measurements (three are those of functionals that match molecular beams, one of them RPBE), the mean absolute error was 0.41 eV (46% of the mean size) in rev-vdW-DF2, 0.50 (55%) in r²SCAN+rVV10, 0.35 (39%) in optB88-vdW and 0.16 (18%) in RPBE. On average rev-vdW-DF2 put the 7 from the gas 0.56 eV (77%) too low, the 5 splittings on the surface 0.29 eV (31%) too low and the 3 recombinations 0.28 eV (22%) too high. In rev-vdW-DF2, 29 differences between them of over 0.2 eV (0.87 on average) were 58% off, and 86% had the right sign. So rev-vdW-DF2 missed our pass mark (0.2 eV and 25%, with differences under 50% off and 85% right in sign). RPBE met it. Trends between faces are barely tested. No measured case had a halogen, a precursor or a large ligand, or was on Mo or a silicide.", "In all 26 whole reactions that were checked against tabulated enthalpies (of metal halides, carbonyls and RuO₄), all four methods put the way from the gaseous precursor to the film too far uphill, by a mean 1.6 to 1.9 eV a molecule (47% to 57% of the mean size). Their spread doesn't show this error, and how it's shared among the steps is unknown.", "That check is of clean faces. Among spectators only two values were checked, water's binding among O on Ru and CO's barrier to burning among O on Rh (with 0.44 of a layer, against the measured 0.5), and the mean absolute error was 0.18 eV (20% of the mean size) in rev-vdW-DF2, 0.33 (37%) in r²SCAN+rVV10, 0.18 (21%) in optB88-vdW and 0.27 (30%) in RPBE. These are too few for a pass.", "A lower arrangement may exist. A fragment that is no step's reactant has seldom had such a start.", "Of 161 random states and tops on covered faces, a search twice as long from another seed found one lower by over 0.1 eV for 29 (18%), by 1.12 eV at most, and only a higher one for 25. It found one for 1 of the 2 that had none.", "In 14 random cases with no spin in the narrower cells, VASP's r²SCAN+rVV10 gave the saddles' heights over their two ends within 0.008 eV of this program's on average (1.0% of their mean size), and 0.04 eV at worst."], "outcome": "The top is a saddle that was converged on DFT's forces, with a negative curvature along its mode. DFT relaxations from its two sides gave the structures before and after it. Those could stop at 0.05 eV/Å, so either may be a shelf and no true minimum.", "top_above_the_reactants_eV": {"covered": {"rev-vdW-DF2": 1.51, "r²SCAN+rVV10": 1.46, "optB88-vdW": 1.61, "RPBE": 1.99, "range": "0.53 eV, 32% of their mean size (0.15 eV without RPBE)"}, "clean": {"rev-vdW-DF2": 0.62, "r²SCAN+rVV10": 0.69, "optB88-vdW": 0.71, "RPBE": 0.48}}, "top_above_the_free_molecule_eV": {"covered": {"rev-vdW-DF2": 0.51, "r²SCAN+rVV10": 0.21, "optB88-vdW": 0.39, "RPBE": 2.38, "range": "2.17 eV, 249% of their mean size (0.30 eV without RPBE)", "signs": "agree"}, "clean": {"rev-vdW-DF2": -2.69, "r²SCAN+rVV10": -3.27, "optB88-vdW": -2.52, "RPBE": 0.51}}, "rise_of_the_top_from_the_clean_face_eV": {"rev-vdW-DF2": 3.2, "r²SCAN+rVV10": 3.48, "optB88-vdW": 2.91, "RPBE": 1.86, "range": "1.62 eV, 57% of their mean size (0.57 eV without RPBE)", "signs": "agree"}, "rates": {"about": "By transition-state theory, at kT/h over the highest in free energy of the top and the two sides, with no tunnelling, diffusion or count of equivalent paths. Where two fragments meet, a constant is per site, and is to be multiplied by both coverages. The adsorbate's atoms vibrate harmonically on a rigid slab, with imaginary modes and those under 50 cm⁻¹ raised to that, which understates the entropy of what is loosely bound. They leave out the layer's own vibrations and the entropy of its arrangements. The products apart have no energy here, so no rise to them is counted.", "°C": [200, 300, 400], "forward": {"rev-vdW-DF2_zero_point_change_to_the_top_eV": -0.13, "rev-vdW-DF2_prefactor_over_the_top_at_300_°C_per_s": "3.3e+11", "log10_rate_constant_per_s": {"rev-vdW-DF2": [-3.2, -0.6, 1.2], "r²SCAN+rVV10": [-2.6, -0.1, 1.6], "optB88-vdW": [-4.3, -1.5, 0.5], "RPBE": [-8.3, -4.9, -2.4], "range": [5.7, 4.8, 4.0], "range_without_RPBE": [1.7, 1.4, 1.1]}}, "from_the_gas": {"about": "Of an ideal gas that is trapped at every collision, and then either leaves or takes this step, on 15 sites a nm². It assumes a free way to where the path begins, which may be a ready hole in the layer, so the real chance may be orders of magnitude lower.", "collisions_per_site_and_s_at_10_Pa": [5000.0, 4500.0, 4200.0], "log10_chance_per_collision_if_the_way_in_is_free": {"rev-vdW-DF2": [-10.8, -9.9, -9.2], "r²SCAN+rVV10": [-7.6, -7.3, -7.0], "optB88-vdW": [-9.6, -8.9, -8.4], "RPBE": [-30.7, -26.3, -23.2], "range": [23.1, 19.0, 16.2], "range_without_RPBE": [3.2, 2.6, 2.2]}}}, "in_rev-vdW-DF2": {"apart": {"Rh(MeCp)(chd)*": "it lies clear of the slab"}, "along_the_path": {"before": {"eV_against_the_top_on_the_structures_mesh": -1.34, "parting_C2–H3_Å": 1.1, "bonded": "no bond to the slab"}, "top": {"eV_against_the_top_on_the_structures_mesh": 0.0, "parting_C2–H3_Å": 1.56, "bonded": "C to 1 Rh; H to 1 Rh"}, "after": {"eV_against_the_top_on_the_structures_mesh": -0.77, "parting_C2–H3_Å": 3.15, "bonded": "C to 1 Rh; H to 3 Rh"}}, "at_the_top": {"bonds_to_the_slab_Å": {"C2–Rh(s)": [2.26], "H3–Rh(s)": [1.64]}, "own_bonds_Å": {"Rh1–C6": 2.27, "C2–C6": 1.49, "Rh1–C7": 2.22, "C6–C7": 1.45, "Rh1–C9": 2.26, "C7–C9": 1.43, "Rh1–C11": 2.24, "C9–C11": 1.43, "Rh1–C13": 2.25, "C6–C13": 1.43, "C11–C13": 1.44, "Rh1–C15": 2.1, "Rh1–C17": 2.1, "C15–C17": 1.43, "Rh1–C19": 2.18, "C17–C19": 1.43, "C19–C21": 1.51, "C21–C24": 1.54, "Rh1–C27": 2.18, "C15–C27": 1.43, "C24–C27": 1.51}, "bader_charge_e": -0.1, "bader_charges_e": {"Rh1": 0.44, "C2": -0.1, "C6": -0.07, "C7": -0.11, "C9": -0.08, "C11": -0.1, "C13": -0.12, "C15": -0.09, "C17": -0.09, "C19": -0.09, "C21": 0.04, "C24": 0.04, "C27": -0.09}, "work_function_eV": {"the_layer_alone": 3.48, "with_it": 3.24}, "wavenumbers_cm-1": "961i 31 42 55 58 65 94 117 138 196 226 245 256 317 339 343 362 377 458 467 522 546 577 589 625 634 692 773 792 796 808 817 820 838 848 857 868 880 888 909 917 977 1000 1007 1011 1031 1043 1052 1072 1094 1121 1126 1156 1205 1214 1221 1243 1294 1312 1314 1361 1376 1383 1404 1413 1415 1444 1447 1455 1793 2880 2889 2890 2929 2936 2962 3008 3010 3069 3071 3085 3124 3136 3149", "to_the_nearest_spectators_Å": ["H25–H(l) 2.04", "H23–H(l) 2.08", "H23–H(l) 2.31"], "structure_Å": "Rh1 0.00 0.00 4.21; C2 2.72 -0.94 2.28; H3 2.51 -0.06 1.02; H4 2.67 -2.02 2.51; H5 3.79 -0.68 2.18; C6 2.11 -0.14 3.38; C7 2.07 -0.58 4.76; H8 2.36 -1.57 5.11; C9 1.71 0.53 5.58; H10 1.61 0.52 6.67; C11 1.44 1.64 4.73; H12 1.12 2.63 5.04; C13 1.69 1.22 3.37; H14 1.61 1.85 2.48; C15 -1.95 0.27 4.96; H16 -2.10 0.91 5.83; C17 -1.55 -1.11 5.09; H18 -1.39 -1.56 6.07; C19 -1.24 -1.75 3.85; H20 -0.74 -2.73 3.93; C21 -2.16 -1.58 2.66; H22 -3.04 -2.24 2.76; H23 -1.64 -1.89 1.73; C24 -2.59 -0.11 2.52; H25 -2.29 0.26 1.52; H26 -3.69 -0.01 2.55; C27 -1.96 0.74 3.60; H28 -2.06 1.82 3.48; Rh(s) 1.74 -1.31 0.28; H(l) -3.40 1.76 0.68; H(l) -2.30 -3.57 0.68; H(l) 0.29 -3.14 1.76"}}, "notes": ["Rh(MeCp)(chd)* is bound differently on the clean face (Rh to 5 Rh; C to 1 Rh (×5)), so the two faces' values are of unlike states.", "The two faces' tops are bound in unlike ways, so their difference includes a change of path.", "In RPBE the reactant lies above the free molecule at this structure, so barriers and rates from that state mean little there."], "doubts": ["Some of these results are doubtful; see the notes after them."], "notes_on_the_results": {"doubts": ["Rh(MeCp)(chd)* on the clean face has a ring that lies on the slab, and holds its Rh by only one carbon, so it's well on the way to splitting."]}, "run_times": ["a search for a fragment's layers with the learned potential PET-MAD (200 atoms): 6,459 s on 16 vCPUs (Intel Xeon).", "anneals by molecular dynamics, and relaxations with a learned potential, and not DFT (148 atoms): 104 s on one shared H100.", "relaxations with a learned potential, and not DFT (148 atoms): 1 s on one shared H100.", "rev-vdW-DF2 relaxation of a slab in our DFT code, 4 runs (148 atoms): 178 to 219 s each on 16 vCPUs (AMD EPYC).", "rev-vdW-DF2 single point on a slab in our DFT code, with a search for lower electronic states, 4 runs (148 to 176 atoms): 104 to 835 s each on 16 vCPUs (AMD EPYC, Intel Xeon).", "a search for a fragment's poses with the learned potential PET-MAD (148 atoms): 2,821 s on 16 vCPUs (AMD EPYC).", "a search for a step's saddles with the learned potential PET-MAD, 2 runs (148 to 176 atoms): 1,296 to 1,774 s each on 16 vCPUs (AMD EPYC, Intel Xeon).", "a search for a fragment's poses among spectators with the learned potential PET-MAD (176 atoms): 2,763 s on 16 vCPUs (AMD EPYC).", "rev-vdW-DF2 search for a saddle and its ends in our DFT code, with the learned potential PET-MAD choosing the steps (176 atoms): 4,931 s on 16 vCPUs (Intel Xeon).", "r²SCAN+rVV10 single point on a slab in our DFT code, with a search for lower electronic states, 2 runs (148 to 176 atoms): 378 to 945 s each on 16 vCPUs (Intel Xeon).", "optB88-vdW single point on a slab in our DFT code, with a search for lower electronic states, 2 runs (148 to 176 atoms): 132 to 482 s each on 16 vCPUs (Intel Xeon).", "RPBE single point on a slab in our DFT code, with a search for lower electronic states, 2 runs (148 to 176 atoms): 94 to 166 s each on 16 vCPUs (AMD EPYC, Intel Xeon).", "rev-vdW-DF2 force constants of an adsorbate by finite differences in our DFT code, 5 runs (176 atoms): 1,831 to 3,224 s each on 16 vCPUs (AMD EPYC, Intel Xeon)."]}